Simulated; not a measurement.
{"formula": "CsRbCdBr4", "space_group": "P2_1/m", "property": "spin–orbit splittings at the band edges", "method": {"name": "r²SCAN with spin–orbit coupling", "program": "dft", "known_error": "In our tests on 11 semiconductors with no atom heavier than tellurium, r²SCAN's split-off energies were typically 5% under the measured ones (in Carrier and Wei, arXiv:cond-mat/0403409), while its gaps are usually too narrow, and its spin splittings have had only one test against measurement (Sakano et al., arXiv:1205.3005)."}, "notes": ["The bands, and so the gap, were made self-consistent with spin–orbit coupling, with no atom moved.", "The crystal has an inversion, which with time reversal keeps every level twofold, so no band's spins are split.", "The remaining notes are on the crystal's structure and ground state.", "The gap of a halide in r²SCAN+rVV10 is typically 25 to 35% too narrow, by our tests."], "values": {"r²SCAN_gap_without_the_coupling_eV": 3.79, "r²SCAN_gap_with_the_coupling_eV": 3.72, "valence_top_at": "Γ", "conduction_bottom_at": "Γ", "valence_spin_splitting_meV": 0, "valence_spin_splitting_coefficient_α_eV_Å": 0, "conduction_spin_splitting_meV": 0, "conduction_spin_splitting_coefficient_α_eV_Å": 0}, "structure": {"cell": {"a": 7.099, "b": 7.664, "c": 10.366, "beta": 111.55}, "sites": [["Cs", "2e", 0.1953, 0.25, 0.4125], ["Rb", "2e", 0.3083, 0.25, 0.9657], ["Cd", "2e", 0.6935, 0.25, 0.7864], ["Br", "2e", 0.8793, 0.25, 0.0553], ["Br", "2e", 0.9216, 0.25, 0.6436], ["Br", "4f", 0.5488, 0.016, 0.2713]], "relaxed_in": "r²SCAN+rVV10", "starting_structure": "a calculated one from the Alexandria database"}, "ground_state": {"method": "r²SCAN+rVV10", "program": "dft", "energy_above_hull_meV_per_atom": 30, "magnetic_order": "none"}, "notes_on_the_results": {"notes": ["Without the coupling, neither edge is a threefold level that lies clear of the other bands, so no split-off energy is given."]}, "run_times": {"this_property": ["r²SCAN single point, 2 runs (14 atoms): 14 s (24 k-points) and 46 s (72 k-points) on 4 vCPUs (Intel Xeon).", "r²SCAN single point with band energies (14 atoms, 24 k-points, bands at 55 k-points): 7 s on 16 vCPUs (AMD EPYC).", "r²SCAN single point with band energies (14 atoms, 24 k-points, bands at 5 k-points): 17 s on 4 vCPUs (Intel Xeon).", "r²SCAN+SOC single point with band energies (14 atoms, 24 k-points, with a search for the band edges over many further k-points): 19 s on 16 vCPUs (AMD EPYC).", "Together these used 12 vCPU-minutes."]}}